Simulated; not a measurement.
{"material": "amorphous SiO₂/largely crystalline HfO₂ with an oxide layer of 75% Li and 25% Mo", "family": "dipole layers between amorphous silica and largely crystalline hafnia", "design": {"dopant": "Mo", "codopant": "Li", "share": 75}, "added_cations_1e14_per_cm2": {"Li": 5.44, "Mo": 1.81}, "method": "Learned potentials made this structure. NEP89 quenched the two films, and PET-MAD relaxed them, and then, with every mass set to 25 u, melted the middle of the stack at 5000 K, held it at 3200 K for 4.5 ps, cooled it to 1400 K in 9 ps and then to 100 K, and relaxed it. r²SCAN at 500 eV (PAW, Γ point, dipole correction) then relaxed it for up to 12 steps, towards 0.12 eV/Å. Atoms tagged 0 stayed where the potentials put them, and those tagged 2 moved as one body. The undoped stacks' and crystalline oxides' values were calculated beforehand in the DFT code, with the same PAW files. A threshold shift is the vacuum step of a blank, which is the same stack with a layer of HfO₂, less this stack's.", "check_against_measurements": "This method missed its check: for six elements, differences between mean shifts were 0.32 V off, where 0.25 was allowed and predicting no change gives 0.44. That supports a large change's direction, and not its size. The other quantities are unchecked. No measured shift was compared for Li. No measured shift was compared for Mo.", "limits": "There is no silicon channel, gate metal or fixed charge, and the layer was put at the interface by hand. The potentials have no explicit long-range electrostatics. PET-MAD's energies favour large dipoles more than r²SCAN's do, so it probably exaggerates differences between layers. The slab's free faces can set its gap. The melt's height is fixed by an assumed volume for each oxide, which the added thickness mostly repeats.", "note": "This is one small glass. Its step scatters from glass to glass by 0.6 to 1.2 V, depending on the layer, so only the mean of many is a prediction. A state's shares are as the DFT code divides it among the atoms, and another division would give other shares.", "zero_of_the_shifts": "The blank only adds HfO₂ to HfO₂, which should shift nothing, yet its vacuum step lies 0.26 ± 0.05 V from that of the stack with no layer, for an unknown cause. So the zero of these shifts is unsure by about that much, and those from the blank were mostly more negative than the measured ones.", "threshold_shift_of_all_cells_V": {"mean": -0.818, "standard_error": 0.082, "cells": 128, "mean_from_the_stack_with_no_layer": -0.553}, "r2SCAN": {"vacuum_step_hafnia_less_silica_eV": -1.255, "slab_gap_eV": 1.265, "highest_filled_state_shares": {"O": 0.93, "Si": 0.04, "Hf": 0.0, "Li": 0.03, "Mo": 0.0}, "lowest_empty_state_shares": {"O": 0.36, "Si": 0.02, "Hf": 0.02, "Li": 0.01, "Mo": 0.6}, "threshold_shift_V": -0.574, "largest_force_left_eV_per_angstrom": 0.2, "dopants": {"Li": {"effective_coordination_number": 2.89, "oxygen_bond_angstrom": 1.927, "share_of_its_oxygens_on_Si": 0.92, "share_of_its_oxygens_on_Hf": 0.38}, "Mo": {"effective_coordination_number": 4.54, "oxygen_bond_angstrom": 1.847, "share_of_its_oxygens_on_Si": 0.45, "share_of_its_oxygens_on_Hf": 0.45}}, "Si_O_Si_bridges": 37, "oxygens_on_one_Si": 22, "O_O_bonds": 0}, "structure_from_the_learned_potentials": {"cell_angstrom": [10.5, 10.5, 28.0], "elements": "O O Si O O Si O O O O Si Si O Si O O Si Si Si O Si O O O Si Si O O O O Si Si O O O O Si O O O O O Si O Si Si O Si O O O O Si O O O O O O O O Si O Si Si Si O O Si O O O O O Hf O O O O O O Hf Hf Hf Hf O Hf Hf O O O O O O O Hf O Hf O O O O O O Hf O Hf Hf O O Hf O Hf O O O O O Hf Hf Hf O O Hf O O O Hf O O O Hf Hf O O Hf O O O O Hf Hf O O O O O Li O Li Li Li O O O O Mo Li O Mo Li", "tags": "10011100110111100111001010010100011010000001010000110001011001111111010121122121211112211111222221211221122211222122111111112222111221221211222211111111111111111", "positions_angstrom": [[6.456, 9.466, 12.003], [4.109, 6.675, 7.283], [1.584, 4.051, 7.806], [7.567, 9.718, 9.831], [8.178, 6.684, 10.969], [1.521, 0.735, 10.606], [2.352, 7.379, 5.53], [8.678, 5.124, 7.424], [5.468, 1.896, 9.67], [8.909, 3.414, 9.557], [1.629, 8.667, 6.251], [5.129, 6.54, 14.359], [9.996, 7.776, 12.61], [1.318, 8.269, 9.454], [9.635, 2.992, 12.165], [1.655, 8.47, 7.877], [7.398, 9.168, 8.339], [3.738, 9.005, 17.696], [9.155, 2.637, 13.7], [1.741, 0.947, 12.221], [3.836, 0.393, 6.108], [2.869, 3.189, 7.338], [5.426, 4.614, 11.42], [0.127, 3.354, 7.642], [1.72, 5.527, 10.537], [7.943, 5.652, 6.059], [7.91, 9.407, 5.239], [1.636, 9.683, 10.208], [6.96, 10.434, 7.419], [2.198, 7.003, 10.003], [5.672, 6.67, 7.703], [6.789, 10.482, 5.798], [5.194, 10.15, 5.558], [2.779, 1.477, 9.891], [4.109, 3.834, 13.563], [5.534, 3.272, 6.465], [9.711, 6.984, 11.12], [0.074, 8.82, 5.763], [6.182, 8.06, 8.399], [6.534, 6.389, 6.372], [7.602, 4.289, 5.187], [2.514, 9.981, 5.856], [3.943, 3.288, 6.109], [4.801, 10.15, 10.081], [9.007, 8.393, 5.965], [2.111, 0.02, 13.521], [3.984, 0.674, 7.714], [2.973, 6.073, 6.277], [8.116, 2.613, 7.09], [3.692, 1.853, 5.354], [0.084, 1.42, 10.254], [1.721, 4.402, 9.378], [9.042, 3.619, 7.938], [3.614, 4.779, 5.455], [7.008, 1.477, 5.154], [0.226, 5.699, 11.156], [8.846, 6.849, 5.412], [2.696, 4.878, 11.637], [1.174, 7.445, 14.875], [8.65, 8.45, 7.564], [5.913, 5.393, 8.671], [4.185, 0.937, 9.265], [7.912, 1.518, 10.936], [9.319, 2.347, 10.712], [2.731, 1.366, 16.109], [4.164, 4.914, 12.363], [6.443, 5.618, 14.189], [8.699, 1.079, 13.797], [7.038, 2.917, 5.924], [7.254, 9.532, 17.853], [1.665, 5.462, 7.028], [1.161, 1.252, 16.571], [0.473, 5.974, 22.84], [6.932, 6.014, 18.938], [2.52, 0.768, 18.897], [8.113, 7.716, 20.831], [5.393, 0.72, 21.026], [9.103, 1.116, 17.011], [8.158, 2.464, 22.785], [4.036, 9.676, 19.141], [0.468, 2.474, 22.845], [0.796, 7.949, 18.653], [7.768, 5.059, 15.598], [2.836, 3.909, 18.627], [9.897, 0.545, 15.289], [0.466, 9.477, 22.846], [6.865, 4.215, 22.412], [8.328, 7.594, 18.566], [7.322, 7.005, 16.604], [3.336, 2.74, 16.654], [9.279, 6.254, 14.813], [1.258, 4.442, 17.525], [8.113, 4.213, 20.827], [8.157, 9.461, 22.791], [5.392, 4.22, 21.022], [1.615, 7.726, 22.417], [0.143, 0.722, 21.029], [8.097, 0.69, 18.705], [2.863, 7.731, 20.83], [9.274, 2.574, 19.155], [4.061, 5.558, 18.876], [8.113, 0.712, 20.833], [5.392, 7.723, 21.024], [1.37, 2.405, 18.977], [0.022, 2.91, 17.49], [0.14, 7.725, 21.03], [4.277, 2.471, 21.312], [6.864, 7.716, 22.415], [3.954, 2.356, 19.236], [9.255, 9.354, 19.295], [1.613, 0.725, 22.42], [8.162, 5.96, 22.786], [9.528, 2.47, 21.314], [10.29, 7.946, 9.915], [5.716, 2.468, 22.84], [2.909, 9.476, 22.79], [0.788, 9.962, 14.234], [5.539, 1.175, 12.329], [5.392, 6.211, 17.552], [6.858, 8.972, 16.012], [5.213, 9.909, 13.502], [5.666, 8.1, 14.425], [2.556, 7.917, 17.653], [7.582, 3.951, 18.71], [2.864, 4.223, 20.826], [2.914, 5.975, 22.781], [2.911, 2.478, 22.788], [9.53, 5.969, 21.314], [9.741, 6.343, 19.23], [2.835, 1.179, 14.493], [9.973, 7.925, 17.237], [9.526, 9.472, 21.317], [6.862, 0.715, 22.417], [5.998, 0.04, 15.151], [5.72, 5.969, 22.836], [4.281, 5.972, 21.308], [8.838, 9.15, 15.123], [0.142, 4.22, 21.028], [4.431, 6.026, 15.73], [1.245, 9.813, 18.96], [1.618, 4.223, 22.415], [4.276, 9.472, 21.315], [5.715, 9.468, 22.843], [2.863, 0.729, 20.833], [10.344, 2.59, 14.837], [8.874, 4.156, 17.127], [7.984, 3.635, 14.156], [5.272, 3.942, 9.61], [6.309, 4.475, 16.946], [2.661, 2.768, 13.202], [4.191, 4.034, 15.425], [6.342, 3.964, 13.069], [6.778, 2.17, 18.659], [4.238, 6.433, 13.021], [3.344, 0.008, 16.918], [5.071, 8.3, 17.108], [6.357, 0.515, 10.877], [6.801, 5.544, 10.349], [3.293, 9.504, 13.219], [10.09, 7.767, 14.454], [7.106, 8.142, 10.885]]}, "structure_after_r2SCAN": {"cell_angstrom": [10.5, 10.5, 28.0], "elements": "O O Si O O Si O O O O Si Si O Si O O Si Si Si O Si O O O Si Si O O O O Si Si O O O O Si O O O O O Si O Si Si O Si O O O O Si O O O O O O O O Si O Si Si Si O O Si O O O O O Hf O O O O O O Hf Hf Hf Hf O Hf Hf O O O O O O O Hf O Hf O O O O O O Hf O Hf Hf O O Hf O Hf O O O O O Hf Hf Hf O O Hf O O O Hf O O O Hf Hf O O Hf O O O O Hf Hf O O O O O Li O Li Li Li O O O O Mo Li O Mo Li", "tags": "10011100110111100111001010010100011010000001010000110001011001111111010121122121211112211111222221211221122211222122111111112222111221221211222211111111111111111", "positions_angstrom": [[6.584, 9.536, 12.001], [4.109, 6.675, 7.283], [1.584, 4.051, 7.806], [7.647, 9.74, 9.81], [8.38, 6.674, 11.094], [1.62, 0.75, 10.552], [2.352, 7.379, 5.53], [8.678, 5.124, 7.424], [5.585, 1.899, 9.592], [8.942, 3.427, 9.551], [1.629, 8.667, 6.251], [5.35, 6.561, 14.18], [10.128, 7.721, 12.835], [1.409, 8.268, 9.473], [9.803, 3.035, 12.102], [1.655, 8.47, 7.877], [7.398, 9.168, 8.339], [3.956, 8.965, 17.495], [9.333, 2.614, 13.622], [1.815, 0.896, 12.178], [3.836, 0.393, 6.108], [2.869, 3.189, 7.338], [5.68, 4.565, 11.341], [0.127, 3.354, 7.642], [1.858, 5.53, 10.524], [7.943, 5.652, 6.059], [7.91, 9.407, 5.239], [1.791, 9.716, 10.126], [6.96, 10.434, 7.419], [2.321, 6.995, 9.947], [5.672, 6.67, 7.703], [6.789, 10.482, 5.798], [5.194, 10.15, 5.558], [2.906, 1.529, 9.922], [4.34, 3.802, 13.426], [5.534, 3.272, 6.465], [9.908, 6.992, 11.337], [0.074, 8.82, 5.763], [6.182, 8.06, 8.399], [6.534, 6.389, 6.372], [7.602, 4.289, 5.187], [2.514, 9.981, 5.856], [3.943, 3.288, 6.109], [4.91, 10.172, 10.05], [9.007, 8.393, 5.965], [2.313, -0.103, 13.377], [3.984, 0.674, 7.714], [2.973, 6.073, 6.277], [8.116, 2.613, 7.09], [3.692, 1.853, 5.354], [0.184, 1.434, 10.192], [1.676, 4.41, 9.374], [9.042, 3.619, 7.938], [3.614, 4.779, 5.455], [7.008, 1.477, 5.154], [0.458, 5.731, 11.314], [8.846, 6.849, 5.412], [2.952, 4.823, 11.468], [1.563, 7.26, 14.744], [8.65, 8.45, 7.564], [5.913, 5.393, 8.671], [4.279, 0.953, 9.246], [8.027, 1.524, 10.931], [9.427, 2.364, 10.679], [2.988, 1.298, 15.882], [4.39, 4.891, 12.23], [6.698, 5.682, 14.014], [8.977, 1.03, 13.601], [7.038, 2.917, 5.924], [7.491, 9.442, 17.704], [1.665, 5.462, 7.028], [1.42, 1.203, 16.314], [0.693, 5.93, 22.587], [7.124, 5.982, 18.778], [2.768, 0.779, 18.639], [8.333, 7.672, 20.578], [5.613, 0.676, 20.774], [9.36, 1.026, 16.831], [8.378, 2.42, 22.533], [4.265, 9.648, 18.925], [0.688, 2.43, 22.592], [0.981, 7.996, 18.421], [7.964, 5.016, 15.417], [3.026, 3.877, 18.377], [10.099, 0.42, 15.104], [0.686, 9.433, 22.594], [7.085, 4.171, 22.16], [8.466, 7.528, 18.372], [7.562, 6.969, 16.439], [3.573, 2.671, 16.444], [9.688, 5.98, 14.847], [1.482, 4.398, 17.226], [8.333, 4.169, 20.575], [8.378, 9.416, 22.539], [5.612, 4.176, 20.77], [1.835, 7.682, 22.164], [0.363, 0.678, 20.776], [8.301, 0.659, 18.47], [3.083, 7.687, 20.578], [9.465, 2.523, 18.918], [4.255, 5.525, 18.664], [8.333, 0.668, 20.58], [5.612, 7.679, 20.772], [1.574, 2.383, 18.713], [0.227, 2.882, 17.188], [0.361, 7.681, 20.778], [4.497, 2.427, 21.059], [7.084, 7.672, 22.163], [4.179, 2.344, 18.995], [9.589, 9.207, 19.007], [1.833, 0.681, 22.168], [8.382, 5.916, 22.533], [9.748, 2.425, 21.062], [10.441, 7.976, 10.104], [5.936, 2.424, 22.587], [3.129, 9.432, 22.538], [1.084, 9.847, 14.228], [5.618, 1.236, 12.276], [5.586, 6.185, 17.36], [7.092, 8.964, 15.813], [5.312, 9.997, 13.452], [5.821, 8.135, 14.289], [2.757, 7.895, 17.461], [7.761, 3.878, 18.488], [3.084, 4.179, 20.574], [3.134, 5.931, 22.528], [3.131, 2.434, 22.536], [9.75, 5.925, 21.061], [9.983, 6.374, 18.905], [3.197, 1.036, 14.28], [10.353, 7.903, 16.754], [9.746, 9.428, 21.065], [7.082, 0.671, 22.165], [6.198, 0.059, 15.083], [5.94, 5.925, 22.584], [4.501, 5.928, 21.056], [8.996, 9.144, 15.007], [0.362, 4.176, 20.776], [4.659, 6.005, 15.543], [1.497, 9.825, 18.723], [1.838, 4.178, 22.162], [4.496, 9.428, 21.063], [5.935, 9.424, 22.591], [3.084, 0.685, 20.581], [10.462, 2.6, 14.811], [9.06, 4.119, 16.957], [8.082, 3.523, 14.057], [5.455, 3.911, 9.58], [6.504, 4.444, 16.78], [3.034, 2.623, 12.921], [4.372, 4.023, 15.251], [6.519, 3.891, 12.953], [6.975, 2.091, 18.383], [4.447, 6.414, 12.86], [3.586, -0.058, 16.692], [5.294, 8.246, 16.951], [6.461, 0.542, 10.84], [6.944, 5.64, 10.322], [3.465, 9.392, 12.967], [10.428, 7.579, 14.72], [7.507, 8.255, 11.066]]}, "run_times": ["melt and quench of 2 cells with the learned potential PET-MAD, 64 runs (161 atoms): 2,026 to 5,312 s each on 4 vCPUs (AMD EPYC, Intel Xeon).", "r²SCAN relaxation, 128 runs (161 atoms): 101 to 1,311 s each on 16 vCPUs (AMD EPYC, Intel Xeon).", "HSE06 single point, 4 runs (161 atoms): 416 to 1,036 s each on 16 vCPUs (AMD EPYC, Intel Xeon)."]}